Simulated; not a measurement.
{"formula": "Ti2TaC3", "space_group": "Pnma", "property": "Bader charges", "method": {"name": "r²SCAN, with Bader's analysis of the density", "program": "our DFT code", "known_error": "In our tests on over 100 crystals, our DFT code's and VASP's mean charges of an element differed by 0.01 e in the median, and by about 0.3 e at most, in perchlorates, where our DFT code's match a calculation with all the electrons."}, "notes": ["A Bader charge is not an oxidation state: in a salt it's usually smaller, and in an alloy it also counts how the atoms share the space.", "Our own script averages the atoms' charges, and gives any maximum of the density on a bond between two like atoms of a non-metal or metalloid to those atoms.", "Electrons between the atoms, as in an electride, count as an atom's unless the density has a maximum there.", "The values leave out spin–orbit coupling."], "values": {"mean_charges_e": {"Ti": 1.79, "Ta": 2.08, "C": -1.88}, "mean_basin_volumes_Å3": {"Ti": 7.9, "Ta": 10.5, "C": 12.2}}, "structure": {"cell": {"a": 6.19, "b": 4.38, "c": 9.282}, "sites": [["Ti", "4c", 0.1238, 0.25, 0.0828], ["Ti", "4c", 0.1239, 0.25, 0.7515], ["Ta", "4c", 0.1274, 0.25, 0.4153], ["C", "4c", 0.3727, 0.25, 0.9157], ["C", "4c", 0.3757, 0.25, 0.2499], ["C", "4c", 0.3765, 0.25, 0.5839]], "relaxed_in": "r²SCAN", "starting_structure": "a calculated one from the Alexandria database"}, "ground_state": {"method": "r²SCAN", "program": "our DFT code", "energy_above_hull_meV_per_atom": 0, "magnetic_order": "none"}, "run_times": {"this_property": ["Our DFT code, r²SCAN single point with Bader charges (24 atoms, 336 k-points): 20 s on 16 vCPUs (AMD EPYC)."]}}